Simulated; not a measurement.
{"formula": "BaPt2BiSb", "space_group": "P2_1/m", "property": "relaxed structure and formation energy", "method": {"name": "r²SCAN+rVV10", "program": "dft"}, "notes": ["A learned potential took the relaxation's first steps, and DFT finished it. No distortion of lower symmetry was looked for, except any that an order of spins or orbitals brings, so the crystal may be unstable against one.", "The values with spin–orbit coupling rest on a further run, with no atom moved. All the others leave it out. In our tests on four compounds of Pb, formation energies lay 0.12 eV per atom below measured enthalpies on average without the coupling, and 0.03 below with it.", "The hull is built from a list of measured and predicted phases of these elements, in the same method. Most of those were relaxed by a learned potential and then loosely by DFT, which in a few left the potential's cell as it was.", "In our tests the cohesive energies of 22 transition metals missed by 0.4 eV per atom on average, and a compound carries its elements' errors in proportion.", "Without spin–orbit coupling, which lowers free atoms of Tl, Pb, Bi and Po, the cohesive energy is too high.", "The states at the Fermi level are averaged over about 0.1 eV.", "A label such as Pt1 counts that element's sites, in the structure's order.", "The formation energy is relative to bcc Ba, fcc Pt, rhombohedral Bi and rhombohedral Sb.", "Our list of phases has no other structure of this formula, so none was compared."], "structure": {"cell": {"a": 4.865, "b": 4.768, "c": 10.719, "beta": 91.56}, "sites": [["Ba", "2e", 0.244, 0.25, 0.2397], ["Pt", "2e", 0.2527, 0.25, 0.6379], ["Pt", "2e", 0.8073, 0.25, 0.0015], ["Bi", "2e", 0.7493, 0.25, 0.5008], ["Sb", "2e", 0.291, 0.25, 0.8849]], "relaxed_in": "r²SCAN+rVV10", "before_relaxation": {"source": "a calculated one from the Open Quantum Materials Database", "space_group": "P2_1/m", "cell": {"a": 4.938, "b": 4.821, "c": 10.879, "beta": 91.76}, "sites": [["Ba", "2e", 0.244, 0.25, 0.2387], ["Pt", "2e", 0.2547, 0.25, 0.6401], ["Pt", "2e", 0.8078, 0.25, 0.0011], ["Bi", "2e", 0.7495, 0.25, 0.5017], ["Sb", "2e", 0.2919, 0.25, 0.8861]]}}, "values": {"formation_energy_eV_per_atom": -0.805, "energy_above_hull_meV_per_atom": 0, "cohesive_energy_eV_per_atom": 4.77, "band_gap_eV": 0.0, "states_at_fermi_level_per_eV_per_atom": 0.49, "unenhanced_sommerfeld_coefficient_mJ_per_K2_per_mol_of_atoms": 1.15, "density_g_per_cm3": 11.47, "volume_Å3_per_atom": 24.85, "magnetic_order": "none", "formation_energy_with_spin_orbit_eV_per_atom": -0.751, "band_gap_with_spin_orbit_eV": 0.0, "states_at_fermi_level_with_spin_orbit_per_eV_per_atom": 0.49, "dimensions_of_bonding": 3, "is_polar": false, "nearest_neighbours_Å": {"Pt–Sb": 2.65, "Pt–Bi": 2.81, "Ba–Pt": 3.28}, "neighbours": {"Ba": "8 Pt at 3.28 to 3.80 Å, 5 Sb (2 at 3.57, 2 at 3.75 and 1 at 3.82 Å) and 4 Bi (2 at 3.66, 1 at 3.67 and 1 at 3.74 Å)", "Pt1": "1 Sb at 2.65 Å, 4 Bi (2 at 2.81, 1 at 2.82 and 1 at 2.86 Å) and 4 Ba (2 at 3.64 and 2 at 3.66 Å)", "Pt2": "4 Sb (1 at 2.69, 2 at 2.73 and 1 at 2.77 Å), 2 Pt at 3.03 Å and 4 Ba (1 at 3.28, 2 at 3.52 and 1 at 3.80 Å)", "Bi": "4 Pt (2 at 2.81, 1 at 2.82 and 1 at 2.86 Å), 4 Bi (2 at 3.40 and 2 at 3.41 Å) and 4 Ba (2 at 3.66, 1 at 3.67 and 1 at 3.74 Å) [distorted cuboctahedron]", "Sb": "5 Pt at 2.65 to 2.77 Å and 5 Ba (2 at 3.57, 2 at 3.75 and 1 at 3.82 Å)"}, "shortest_distances_of_other_pairs_Å": {"Sb–Sb": 3.95}, "lowest_mixture_of_other_formulas": [{"formula": "BaPt2Bi2", "space_group": "P2_1/m", "share_of_atoms": 0.5, "formation_energy_eV_per_atom": -0.691, "structure_is_by_analogy": true}, {"formula": "BaPt2Sb2", "space_group": "C2/m", "share_of_atoms": 0.5, "formation_energy_eV_per_atom": -0.894, "structure_is_from": "our own calculations"}], "energy_above_that_mixture_meV_per_atom": -13}, "notes_on_the_results": {"notes": ["The relaxed crystal is itself among the listed phases, one from OQMD.", "No lower state came from starting with parallel or opposed spins."], "on_the_method": {"known_error": "On compounds with a large volume per atom in our tests, it missed measured formation enthalpies by 0.06 eV per atom and volumes by 1.7% on average. Its competing phases and elements may have used any of our builds. Put on one zero, their energies agreed within 0.13 meV per atom in nine of ten, but about one magnetic run in fifty ended in another state."}}, "run_times": {"relaxation_and_ground_state": ["The learned potential PET-MAD, first guess at the structure, which DFT may not use (10 atoms): 16 s on 4 vCPUs (AMD EPYC).", "r²SCAN+rVV10 single point, 3 runs (10 atoms): from 16 s (144 k-points, light settings) to 21 s (128 k-points, light settings) on 4 vCPUs (AMD EPYC), summing to 56 s.", "r²SCAN+rVV10 single point, 9 runs: from 8 s (10 atoms, 128 k-points, spin-polarised, light settings) to 39 s (20 atoms, 64 k-points, spin-polarised, light settings) on 16 vCPUs (AMD EPYC), summing to 2.7 min.", "r²SCAN+rVV10 relaxation (10 atoms, 168 k-points, 5 steps): 14 s on 16 vCPUs (AMD EPYC).", "r²SCAN+rVV10 single point with band energies (10 atoms, 168 k-points, bands at 265 k-points): 16 s on 16 vCPUs (AMD EPYC).", "r²SCAN+rVV10 single point with density of states (10 atoms, 72 k-points, 576-point k-mesh for the density of states): 17 s on 16 vCPUs (AMD EPYC).", "r²SCAN+rVV10+SOC single point with density of states (10 atoms, 72 k-points, 576-point k-mesh for the density of states): 53 s on 16 vCPUs (AMD EPYC).", "Together these used 74 vCPU-minutes."]}}